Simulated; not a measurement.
{"formula": "Ag3F8", "space_group": "P2_1/c", "property": "altermagnetism and spin splitting", "method": {"name": "r²SCAN", "program": "dft", "known_error": "Its classing of a given order agreed with a second analysis for all 137 antiferromagnets in our tests, so it is as sure as the calculated order and structure."}, "notes": ["These values belong to the calculated collinear order, which may well not be the real one, and another order would have others.", "The remaining notes are on the crystal's structure and ground state.", "r²SCAN can choose the wrong magnetic order, or give one to a crystal that really has none."], "caution": "The crystal's structure or ground state is in some doubt; see the notes after the results.", "structure": {"cell": {"a": 4.951, "b": 11.155, "c": 6.96, "beta": 128.99}, "sites": [["Ag", "2a", 0, 0, 0], ["Ag", "4e", 0.2505, 0.1855, 0.5218], ["F", "4e", 0.0523, 0.7183, 0.7696], ["F", "4e", 0.0894, 0.0347, 0.3374], ["F", "4e", 0.4171, 0.1679, 0.2079], ["F", "4e", 0.4622, 0.5928, 0.6711]], "relaxed_in": "r²SCAN", "starting_structure": "a measured one from the Crystallography Open Database"}, "values": {"is_altermagnet": false, "largest_spin_moment_within_a_sphere_μB": 0.54, "best_other_order_less_best_altermagnet_meV_per_magnetic_atom": -1.2}, "ground_state": {"method": "r²SCAN", "program": "dft", "energy_above_hull_meV_per_atom": 0, "magnetic_order": "antiferromagnetic", "kind_of_order_is_decided_in_this_method": false}, "notes_on_the_results": {"notes": ["In the calculated order, spins are parallel out to 4.95 Å, and opposed in all of the Ag1–Ag1 pairs at 5.44 Å and in half at 6.57 Å. An element's sites are numbered as they come in the structure. The real crystal's pattern can be another.", "It isn't an altermagnet, since a translation takes one spin's atoms to the other's, which makes the two spins' bands the same at every k-point. Of the orders that were searched, the best altermagnet lies 1.2 meV per Ag higher. That compares the best order of each sort on the structure and k-points of the search's rougher runs, and so leaves out what each gains by relaxing.", "The remaining notes are on the crystal's structure and ground state.", "The magnetic order is undecided, since the lowest states are too close to rank with confidence.", "The gap depends on the order: in r²SCAN and on the same k-points, another state, with a net moment of 1.0 μB per formula unit, has a gap that is 0.11 eV narrower.", "Without a U, the gap in r²SCAN of a compound with moments on an open d shell can be several times too narrow."]}}